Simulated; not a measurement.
{"formula": "MgGeAs2", "space_group": "I-42d", "property": "piezoelectric response", "method": {"name": "r²SCAN, from the Berry phases and stresses of strained cells, the Born charges and the vibrations at Γ, at 0 K", "program": "dft", "known_error": "In our tests of r²SCAN on three crystals like wurtzite, d₃₃ was 2 to 20% from the measured one, and a soft crystal's coefficients, or those whose electrons' and atoms' parts largely cancel, can be much further off."}, "notes": ["The coefficients are the independent ones of one domain, in Voigt's notation, with x along a and y in the plane of a and b. e is for a held strain, and d for a free crystal.", "The remaining notes are on the crystal's structure and ground state.", "The gap in r²SCAN is typically 20 to 30% too narrow, by our tests."], "caution": "Some of these results are doubtful; see the notes after them.", "structure": {"cell": {"a": 5.963, "c": 11.097}, "sites": [["Mg", "4a", 0, 0, 0], ["Ge", "4b", 0, 0, 0.5], ["As", "8d", 0.2753, 0.25, 0.125]], "relaxed_in": "r²SCAN", "starting_structure": "a calculated one from the Materials Project"}, "values": {"largest_longitudinal_e_C_per_m2": 0.07, "largest_longitudinal_d_pC_per_N": 0.9, "largest_shear_d_pC_per_N": 1.8, "size_of_hydrostatic_d_pC_per_N": 0.0, "largest_longitudinal_g_mV_m_per_N": 8.3, "largest_thickness_coupling_k2_percent": 0.0, "largest_shear_thickness_coupling_k2_percent": 0.1, "largest_clamped_film_e31f_C_per_m2": 0.06, "largest_harvesting_figure_GPa": 0.0, "e_C_per_m2": {"e14": 0.06, "e36": 0.06}, "d_pC_per_N": {"d14": 1.4, "d36": 1.8}, "elastic_constants_GPa": {"C11": 92.3, "C12": 43.6, "C13": 48.5, "C33": 74.0, "C44": 42.0, "C66": 34.7}}, "ground_state": {"method": "r²SCAN", "program": "dft", "energy_above_hull_meV_per_atom": 8, "magnetic_order": "none"}, "notes_on_the_results": {"notes": ["The longitudinal e is largest in size along (x, y, z) = (0.58, 0.58, 0.58), at +0.07 C/m². Of that, −0.57 comes from the electrons with the atoms held, and +0.64 from the atoms' shifts, to which the vibration at 293 cm⁻¹ (63% Mg and 29% As, by kinetic energy) gives +0.39.", "A plate's most nearly longitudinal thickness vibration has a coupling k² of under 0.1%, however the plate is cut. A shear thickness vibration's k² is up to 0.1%, with the normal along (x, y, z) = (0.73, 0.00, 0.69).", "In a film that its substrate holds in the plane, the transverse coefficient e₃₁,f, which is the charge on its faces for a stretch in the plane, is up to 0.06 C/m² in size, with the film's normal along c. The harvesting figure e₃₁,f²/ε is under 0.1 GPa.", "In size, the largest longitudinal d is 0.9 pC/N, along (x, y, z) = (0.58, 0.58, 0.58). The largest voltage coefficient g of a plate with electrodes on its faces, which is d over the free crystal's permittivity, both along its normal, is 8.3 mV m/N, along (x, y, z) = (0.58, 0.58, 0.57). The largest shear coefficient of any cut is 1.8 pC/N in size, with the field along c, and the shear in the plane normal to the field. The crystal isn't polar, so an equal pressure on all sides gives no polarisation.", "No total e here reaches 0.1 C/m², and two programs' values can differ by 0.02 C/m², so e and the figures that follow from it are rough."]}, "run_times": {"this_property": ["r²SCAN DFPT Γ-point phonons, permittivity and Born charges with their ground state (8 atoms, 147 k-points, 256-point k-mesh for the field's response in a reduced basis): 9.6 min on 16 vCPUs (AMD EPYC).", "r²SCAN DFPT permittivity and Born charges with their ground state (8 atoms, 432 k-points, 1,176-point k-mesh for the field's response in a reduced basis): 21 min on 16 vCPUs (AMD EPYC).", "r²SCAN single point with Berry-phase polarisation, 5 runs (8 atoms, 6×6×6 k-mesh): 43 to 66 s each on 4 vCPUs (Intel Xeon), summing to 4.7 min.", "Together these used 8.6 vCPU-hours."]}}